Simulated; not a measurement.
{"formula": "Fr2U2S5", "space_group": "Cmce", "property": "band gap", "method": {"name": "HSE06, without phonons or spin–orbit coupling", "program": "dft", "known_error": "We have no test on such magnets, and in our tests on four magnetic dioxides of actinides HSE06 missed the measured gap by 0.3 eV on average."}, "notes": ["Whether the gap is direct is judged in the zone of the magnetic cell, which is twice as large as the crystal's primitive cell and folds its bands.", "Spin–orbit coupling, which is left out, splits a partly filled f shell, and may change this gap markedly.", "The remaining notes are on the crystal's structure and ground state.", "Nearly all the compounds of Fr from which the hull is built are copies of like elements' compounds, so a missing competing phase is likelier than usual.", "A partly filled 5f shell has several states in r²SCAN, and a calculation can end in one that is up to 0.1 eV per atom above the lowest, with another gap and another ranking of the magnetic orders.", "The ground state's moments on uranium are the spins alone, without the orbital moments that spin–orbit coupling brings. The real moments on uranium, and their order, may be quite different, or they may vanish.", "r²SCAN puts the filled 5f levels of uranium too high and the empty ones too low, so the real gap may be much wider than r²SCAN's.", "r²SCAN+rVV10 can choose the wrong magnetic order, or give one to a crystal that really has none."], "caution": "The crystal's structure or ground state is in some doubt; see the notes after the results.", "values": {"band_gap_eV": 1.97, "gap_type": "direct", "least_direct_gap_eV": 1.97, "band_gap_with_spin_orbit_eV": null}, "structure": {"cell": {"a": 17.064, "b": 7.709, "c": 7.716}, "sites": [["Fr", "8d", 0.2086, 0, 0], ["U", "8f", 0, 0.1643, 0.3358], ["S", "4a", 0, 0, 0], ["S", "16g", 0.0996, 0.1431, 0.643]], "relaxed_in": "r²SCAN+rVV10", "starting_structure": "a guess, made by putting other elements into another crystal's structure, with its cell estimated from like compounds, by learned potentials and a fit to DFT's volumes"}, "ground_state": {"method": "r²SCAN+rVV10", "program": "dft", "energy_above_hull_meV_per_atom": 0, "band_gap_eV": 0.71, "band_gap_with_spin_orbit_eV": 0.56, "magnetic_order": "antiferromagnetic"}, "notes_on_the_results": {"notes": ["HSE06 with spin–orbit coupling isn't set up here for magnets. The change that the coupling makes in r²SCAN+rVV10 would leave a gap of 1.82 eV, but what it does to this partly filled shell there needn't hold in HSE06.", "The remaining notes are on the crystal's structure and ground state.", "The ground state's band edges weren't searched for again with spin–orbit coupling, so its gap with that may be too wide."]}, "run_times": {"this_property": ["HSE06 single point with band energies, with its SCF unconverged (36 atoms, 8 k-points, bands at 1 k-point, spin-polarised): 3.9 min on 32 vCPUs (AMD EPYC).", "HSE06 single point with band energies, 2 runs (36 atoms, 8 k-points, bands at 1 k-point, spin-polarised): 30 to 34 min each on 32 vCPUs (AMD EPYC).", "PBEsol+U single point, with its SCF unconverged, 2 runs (36 atoms, 4 k-points, spin-polarised): 4.0 to 5.5 min each on 4 vCPUs (AMD EPYC).", "PBEsol+U single point (36 atoms, 4 k-points, spin-polarised): 4.5 min on 16 vCPUs (AMD EPYC).", "PBEsol+U single point (36 atoms, 4 k-points, spin-polarised): 45 s on 4 vCPUs (AMD EPYC).", "PBEsol+U search for the lowest filling of the orbitals (36 atoms, 4 k-points, spin-polarised, light settings): 6.5 min on 16 vCPUs (Intel Xeon).", "Together these used 40 vCPU-hours."]}}